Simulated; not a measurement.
{"formula": "Gd2Sc2Si2C", "space_group": "I4/mmm", "property": "band gap", "method": {"name": "HSE06, without phonons or spin–orbit coupling", "program": "dft", "known_error": "In our tests HSE06 closed several narrow gaps, of up to 0.3 eV, and an optical one of 0.75 eV. A zero can also be false where the real crystal has a lower symmetry."}, "notes": ["The remaining notes are on the crystal's structure and ground state.", "r²SCAN can choose the wrong magnetic order in a metal."], "values": {"band_gap_eV": 0.0}, "structure": {"cell": {"a": 4.395, "c": 15.164}, "sites": [["Gd", "4e", 0, 0, 0.1657], ["Sc", "4c", 0, 0.5, 0], ["Si", "4e", 0, 0, 0.3693], ["C", "2a", 0, 0, 0]], "relaxed_in": "r²SCAN", "starting_structure": "a guess, made by putting other elements into another crystal's structure, and relaxing or resizing it with learned potentials"}, "ground_state": {"method": "r²SCAN", "program": "dft", "energy_above_hull_meV_per_atom": 0, "band_gap_eV": 0.0, "magnetic_order": "antiferromagnetic"}, "notes_on_the_results": {"notes": ["The valence and conduction bands overlap, by at least 0.28 eV."]}, "run_times": {"this_property": ["HSE06 single point with band energies (14 atoms, 60 k-points, bands at 8 k-points, spin-polarised): 2.0 min on 16 vCPUs (Intel Xeon).", "HSE06 single point with band energies (14 atoms, 60 k-points, bands at 8 k-points, spin-polarised): 67 s on 32 vCPUs (Intel Xeon).", "PBEsol+U single point, 2 runs (14 atoms, 12 k-points, spin-polarised): 15 to 18 s each on 4 vCPUs (Intel Xeon).", "PBEsol+U search for the lowest filling of the orbitals (14 atoms, 12 k-points, spin-polarised, light settings): 53 s on 4 vCPUs (Intel Xeon).", "Together these used 74 vCPU-minutes."]}}